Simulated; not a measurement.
{"formula": "Cu5Au2Ga", "space_group": "I4/mmm", "property": "Bader charges", "method": {"name": "r²SCAN, with Bader's analysis of the density", "program": "our DFT code", "known_error": "In our tests on over 100 crystals, our DFT code's and VASP's mean charges of an element differed by 0.01 e in the median, and by about 0.3 e at most, in perchlorates, where our DFT code's match a calculation with all the electrons."}, "notes": ["Sites are numbered by element in the order of the structure's list, and are given only where an element's atoms differ by 0.05 e or more.", "A Bader charge is not an oxidation state: in a salt it's usually smaller, and in an alloy it also counts how the atoms share the space.", "Our own script averages the atoms' charges, and gives any maximum of the density on a bond between two like atoms of a non-metal or metalloid to those atoms.", "Electrons between the atoms, as in an electride, count as an atom's unless the density has a maximum there.", "The values leave out spin–orbit coupling."], "structure": {"cell": {"a": 4.241, "c": 11.877}, "sites": [["Cu", "2a", 0, 0, 0], ["Cu", "8g", 0, 0.5, 0.1121], ["Au", "4e", 0, 0, 0.2479], ["Ga", "2b", 0, 0, 0.5]], "relaxed_in": "r²SCAN", "starting_structure": "a calculated one from the Alexandria database"}, "values": {"mean_charges_e": {"Cu": 0.12, "Au": -0.44, "Ga": 0.3}, "charges_of_unlike_sites_e": {"Cu1": 0.06, "Cu2": 0.13}, "mean_basin_volumes_Å3": {"Cu": 11.5, "Au": 18.3, "Ga": 12.8}}, "ground_state": {"method": "r²SCAN", "program": "our DFT code", "energy_above_hull_meV_per_atom": 23, "magnetic_order": "none"}, "run_times": {"this_property": ["Our DFT code, r²SCAN single point with Bader charges (8 atoms, 864 k-points): 36 s on 4 vCPUs (AMD EPYC)."]}}